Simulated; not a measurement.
{"formula": "SrNiF6", "space_group": "R-3m", "property": "infrared spectrum", "method": {"name": "r²SCAN+U (U = 2.4 eV on Ni), from the harmonic vibrations at Γ and the Born charges", "program": "dft", "known_error": "In our tests of r²SCAN on 200 measured infrared and Raman lines of 41 crystals, half of the frequencies were within 1.6% and nine in ten within 7%, soft ones worst, but no intensity was compared with a measurement."}, "notes": ["By symmetry, the optical modes are 2A1g + 3Eg, seen in Raman spectra alone; 3A2u + 4Eu, seen in infrared spectra alone; and A1u + A2g, seen in neither.", "The lines are at their harmonic, transverse frequencies, and a negative one is imaginary. Stability away from Γ wasn't calculated. Only some are described one by one, mostly the strongest. Intensities are areas, averaged over directions and for a mole of the formula as it's written. A relative one has the largest as 100, and is null where symmetry forbids the line. Brackets give the direction of the field that is absorbed. Only the main shares of the kinetic energy are given. A line with no motion named may still stretch bonds.", "The remaining notes are on the crystal's structure and ground state.", "In a compound of low-spin Fe, Co or Ni without moments, the gap in r²SCAN+U can be too wide as well as too narrow."], "caution": "Some of these results are doubtful; see the notes after them.", "structure": {"cell": {"a": 7.105, "c": 6.626}, "sites": [["Sr", "3a", 0, 0, 0], ["Ni", "3b", 0, 0, 0.5], ["F", "18h", 0.115, 0.885, 0.6614]], "relaxed_in": "r²SCAN+U (U = 2.4 eV on Ni)", "starting_structure": "a measured one from the Crystallography Open Database"}, "values": {"infrared_active_lines": 7, "strongest_line_cm-1": null, "as_calculated_for_the_unstable_structure": {"strongest_line_cm-1": 637, "its_intensity_km_per_mol": 764, "total_intensity_km_per_mol": 1639, "highest_polar_longitudinal_frequency_cm-1": 694, "lines": [{"frequency_cm-1": -47, "symmetry": "A2g", "relative_intensity": null, "raman_active": false, "kinetic_energy": "F 100%", "motion": "turns NiF₆ groups"}, {"frequency_cm-1": 97, "symmetry": "Eu (⊥ c)", "relative_intensity": 32, "raman_active": false, "kinetic_energy": "Sr 66%, F 23%"}, {"frequency_cm-1": 160, "symmetry": "A2u (∥ c)", "relative_intensity": 24, "raman_active": false, "kinetic_energy": "Sr 66%, F 25%"}, {"frequency_cm-1": 636, "symmetry": "A2u (∥ c)", "relative_intensity": 58, "raman_active": false, "kinetic_energy": "Ni 52%, F 48%", "motion": "stretches Ni–F antisymmetrically"}, {"frequency_cm-1": 637, "symmetry": "Eu (⊥ c)", "relative_intensity": 100, "raman_active": false, "kinetic_energy": "F 54%, Ni 46%", "motion": "stretches Ni–F antisymmetrically"}], "all_absorbing_lines_cm-1": [97, 160, 283, 331, 380, 636, 637], "their_relative_intensities": [32, 24, 1, 0, 0, 58, 100]}}, "ground_state": {"method": "r²SCAN+U", "program": "dft", "energy_above_hull_meV_per_atom": 0, "magnetic_order": "none"}, "notes_on_the_results": {"notes": ["No line or strength counts as a value, since the structure is unstable.", "The Born charges, as means over directions and each element's atoms, are 2.79 for Sr, 2.55 for Ni and −0.89 for F.", "An imaginary frequency means that in r²SCAN+U the crystal would distort along that vibration. Moving the atoms along the vibration at 47i cm⁻¹ would lower the space group to R-3."]}, "run_times": {"this_property": ["r²SCAN+U DFPT Γ-point phonons, permittivity and Born charges with their ground state (8 atoms, 160 k-points, 160-point k-mesh for the field's response in a reduced basis): 93 s on 16 vCPUs (AMD EPYC)."]}}